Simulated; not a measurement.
{"formula": "Pd15AuSn4", "space_group": "P4/mmm", "property": "Mössbauer parameters", "of": {"nucleus": "119Sn"}, "method": {"name": "r²SCAN", "program": "dft", "known_error": "In our tests its isomer shifts missed 27 measured ones by 0.12 mm/s on average, and its splittings were typically a quarter off, and too large for tin(II)."}, "notes": ["The parameters are for atoms at rest. Velocities are for the γ ray of 23.87 keV. The splitting has the sign of eQVzz, for the excited level's tabulated quadrupole moment Q of −132 mb (Stone, IAEA, INDC(NDS)-0833, 2021). A site's number counts its element's sites in the structure's order.", "The isomer shift is against CaSnO₃ or SnO₂, from the density at the nucleus by a straight line that is fitted to the measured shifts of 27 sites. How well it ranks similar crystals hasn't been tested.", "Spin–orbit coupling is left out, which can move the gradients at and beside Au and Sn. In our tests it moved some heavy elements' by next to nothing, and Bi's in Bi₂Se₃ by over half."], "structure": {"cell": {"a": 4.002, "c": 19.884}, "sites": [["Pd", "1a", 0, 0, 0], ["Pd", "2e", 0, 0.5, 0.5], ["Pd", "2g", 0, 0, 0.2001], ["Pd", "2g", 0, 0, 0.3996], ["Pd", "4i", 0, 0.5, 0.1003], ["Pd", "4i", 0, 0.5, 0.299], ["Au", "1c", 0.5, 0.5, 0], ["Sn", "2h", 0.5, 0.5, 0.1967], ["Sn", "2h", 0.5, 0.5, 0.3992]], "relaxed_in": "r²SCAN", "starting_structure": "a calculated one from the Alexandria database"}, "values": {"sites": {"Sn1": {"isomer_shift_mm_per_s": 1.57, "quadrupole_splitting_mm_per_s": 0.16, "Vzz_1e21_V_per_m2": -1.87, "asymmetry": 0, "Vzz_axis": "along c"}, "Sn2": {"isomer_shift_mm_per_s": 1.7, "quadrupole_splitting_mm_per_s": 0.01, "Vzz_1e21_V_per_m2": -0.181, "asymmetry": 0, "Vzz_axis": "along c"}}, "mean_isomer_shift_mm_per_s": 1.64}, "ground_state": {"method": "r²SCAN", "program": "dft", "energy_above_hull_meV_per_atom": 18, "magnetic_order": "none"}, "notes_on_the_results": {"notes": ["By Löwdin's projections, Sn1's valence shell holds 1.37 s and 2.50 p electrons, of which the p orbital along the axis of Vzz holds 0.85 electrons, and the two across it 0.82 each on average; Sn2's valence shell holds 1.42 s and 2.47 p electrons, of which the p orbital along the axis of Vzz holds 0.82 electrons, and the two across it 0.82 each on average. These counts move charge from anions to cations, so they compare only between sites with like neighbours, and to about 0.03 electron. In our tests an imbalance of under 0.2 electron followed the gradient poorly. In a few test crystals an s electron was worth about +3.6 mm/s of shift, and a p electron −0.4."]}, "run_times": {"this_property": ["r²SCAN single point with electric field gradients, 2 runs (20 atoms): 10 s (288 k-points) and 34 s (576 k-points) on 16 vCPUs.", "r²SCAN single point (20 atoms, 676 k-points): 23 s on 16 vCPUs (AMD EPYC).", "Together these used 18 vCPU-minutes."]}}